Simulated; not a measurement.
{"formula": "Ba2BiInSe5", "space_group": "Cmc2_1", "property": "Bader charges", "method": {"name": "r²SCAN+rVV10, with Bader's analysis of the density", "program": "our DFT code", "known_error": "In our tests on over 100 crystals, our DFT code's and VASP's mean charges of an element differed by 0.01 e in the median, and by about 0.3 e at most, in perchlorates, where our DFT code's match a calculation with all the electrons."}, "notes": ["Sites are numbered by element in the order of the structure's list, and are given only where an element's atoms differ by 0.05 e or more.", "A Bader charge is not an oxidation state: in a salt it's usually smaller, and in an alloy it also counts how the atoms share the space.", "Our own script averages the atoms' charges, and gives any maximum of the density on a bond between two like atoms of a non-metal or metalloid to those atoms.", "The values leave out spin–orbit coupling."], "caution": "The crystal's structure or ground state is in some doubt; see the notes after the results.", "structure": {"cell": {"a": 4.325, "b": 19.093, "c": 13.23}, "sites": [["Ba", "4a", 0, 0.1134, 0], ["Ba", "4a", 0, 0.129, 0.3735], ["Bi", "4a", 0, 0.2163, 0.6632], ["In", "4a", 0, 0.442, 0.2438], ["Se", "4a", 0, 0.045, 0.6322], ["Se", "4a", 0, 0.2847, 0.0177], ["Se", "4a", 0, 0.3125, 0.32], ["Se", "4a", 0, 0.3585, 0.6843], ["Se", "4a", 0, 0.4957, 0.914]], "relaxed_in": "r²SCAN+rVV10", "starting_structure": "a measured one from the Crystallography Open Database"}, "values": {"mean_charges_e": {"Ba": 1.46, "Bi": 1.14, "In": 1.09, "Se": -1.03}, "charges_of_unlike_sites_e": {"Se1": -0.89, "Se2": -1.04, "Se3": -1.01, "Se4": -1.12, "Se5": -1.11}, "mean_basin_volumes_Å3": {"Ba": 27.1, "Bi": 24.0, "In": 20.3, "Se": 34.9}}, "ground_state": {"method": "r²SCAN+rVV10", "program": "our DFT code", "energy_above_hull_meV_per_atom": 0, "magnetic_order": "none"}, "notes_on_the_results": {"notes": ["The remaining notes are on the crystal's structure and ground state.", "Spin–orbit coupling narrows the gap in r²SCAN+rVV10 little, if at all. In our tests on such compounds of Pb, Bi or Po, that gap was typically 20 to 30% narrower than HSE06's, which may itself be too wide."]}, "run_times": {"this_property": ["Our DFT code, r²SCAN+rVV10 single point with Bader charges (18 atoms, 80 k-points): 31 s on 16 vCPUs (AMD EPYC)."]}}